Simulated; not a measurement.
{"title": "First ligand exchange, on α-cristobalite SiO₂(101) with 2.4 OSiMe₃ and 2.4 OH per nm²: InMe₃ binds at O–H and loses Me as CH₄", "sort": "first ligand exchange", "process": "Steps of this sort occur in a precursor's half-cycle of atomic layer deposition. These molecules and this surface are one of many combinations that were calculated for comparison, and need not be a working process.", "equation": "O–H* + InMe₃ → O–InMe₂* + CH₄", "notation": "A star marks what is bound to the surface. Me is methyl.", "surface": "α-cristobalite SiO₂(101) with 2.4 OSiMe₃ and 2.4 OH per nm²", "molecules": ["InMe₃, trimethylindium (TMIn)", "CH₄, methane"], "series": [{"series": "on several surfaces: InMe₃ binds at X–H and loses Me as CH₄", "what_changes": "the surface", "here": "α-cristobalite SiO₂(101) with 2.4 OSiMe₃ and 2.4 OH per nm²"}, {"series": "on α-cristobalite SiO₂(101) with 2.4 OSiMe₃ and 2.4 OH per nm²: MMe₃ binds at O–H and loses Me as CH₄", "what_changes": "the central atom M", "here": "In"}], "method": {"slab": "The slab was cut from the bulk crystal, with two sheets of tetrahedra. Its lowest layers are held at the bulk's places, and their cut bonds are capped with H. Its top was annealed with the learned potential PET-MAD-S 1.6, and r²SCAN+rVV10 then chose among several forms. SiMe₃ took the place of H in half of the silanols. The cell has r²SCAN+rVV10's own lattice constants. The groups are crowded, and this is one of several ways to place them. For this record DFT relaxed all but the 40 held atoms of the slab's 160 (Si₃₆C₁₂H₄₈O₆₄), in a periodic cell of 12.86 by 12.86 Å at 99° (1.63 nm²) that is 27.5 Å high. Any DFT that went into making the slab beforehand, as for its lattice constants, was done in our DFT code, another plane-wave PAW code.", "dft": "Plane-wave PAW DFT in VASP 6.6.1, with a cutoff of 500 eV, the Γ point alone, Gaussian smearing of 0.01 eV and a dipole correction. Each gas is one molecule in a box, at the same cutoff. The PAW datasets are VASP's C_GW_new, H_GW, In_d, O_GW_new and Si, whose projectors are applied in real space on slabs. Structures were converged on r²SCAN+rVV10's own forces, to 0.03 eV/Å unless a doubt says otherwise, by our optimiser, in which a learned potential only chooses the next point. Each energy is then a single point from a fresh start, with its total moment held at a whole number. Where a closed shell on a slab had orbitals that polarise easily, or a narrow gap, a start with opposed moments was tried too, and a triplet if that won, if the gap was narrow or, in r²SCAN+rVV10, if one atom had filled and empty levels close together. A molecule with a small gap was tried at other total moments. Other methods began from r²SCAN+rVV10's moments, and on a slab kept an open shell's total. The lowest state is given, and that search can miss a lower one. The values in HSE06-D3(BJ), rev-vdW-DF2 and RPBE are such single points on r²SCAN+rVV10's structures, and not those methods' own minima or saddles. RPBE has no dispersion term, so can put a state that dispersion binds, as it does a large adsorbed molecule, far too high. Short launches in RPBE start each run, seed its spins, and print the charges of r²SCAN+rVV10's orbitals, which they then hold still. Their energies and forces, of which VASP can warn, aren't used.", "search": "Paths were searched with the potential PET-MAD (PET-MAD-S 1.6, learned from r²SCAN without spin), with D3(BJ) added. From 2 choices of reacting atoms it relaxed 224 poses with the bonds half made, tried to climb from 32 of them to saddles, and drove the bonds from 20 other starts, and found 52 paths, repeats included. A second learned potential made 138 further searches for saddles and relaxed 200 poses of the adsorbed gas. The path that is given began as the second potential's proposal. 5 of the lowest paths were then tried in DFT. The record gives one that runs downhill from the gas if there is one, and otherwise the lowest, preferring those without side reactions. Each saddle has a negative curvature in DFT, and was followed down on both sides. A lower path, or another reaction altogether, may exist. Any barrier between the gas and the path's start wasn't searched for in DFT.", "clusters": "A value “on a cluster” is the slab's in HSE06-D3(BJ), plus the named method's less HSE06-D3(BJ)'s on C3H13InOSi, which is cut from each structure around the reacting atoms, with H on its 3 cut bonds. A gas is its own cluster. Those runs are PySCF's, all-electron and scalar-relativistic (X2C), with density fitting and no counterpoise correction. The functionals are in x2c-TZVPPall with added diffuse functions, and the VV10 and rVV10 terms are evaluated on densities that were converged without them. CCSD(T) is on restricted Hartree–Fock orbitals in x2c-TZVPPall, with a frozen core, and without the empty natural orbitals that MP2 and HSE06 hardly fill. MP2 adds those orbitals and the step to x2c-QZVPPall with diffuse functions, without extrapolating. Whatever the cluster leaves out, such as most of a molecule's binding by dispersion, stays the hybrid's. As a test of the cut, the change from r²SCAN+rVV10 to HSE06-D3(BJ) in the barrier differs by 0.03 eV between cluster and slab, or 4% of that value. In six other cases, ωB97M-V's values on a cluster lay a mean 0.07 eV (6%) from its values on the whole slab in our DFT code, mostly binding more, and 0.19 eV (25%) for one adsorption.", "zero_point_terms": "They are harmonic, from the vibrations of 16 atoms at and around the reacting bonds, with all the others held. Each is for r²SCAN+rVV10's own states, and needn't suit a method whose value is between others. DFT's are from central differences of 0.03 Å, which soften the turning of an X–H, so that a free H₂'s or HF's reads up to about 200i cm⁻¹. "}, "known_errors": ["This sort of step missed our check against measurements. Against 4 measured apparent activation energies, of silanes with silica's OH and of water with Al–CH₃, with zero-point terms added, r²SCAN+rVV10 was off by 0.27 eV on average (31% of their mean size), and too low in 2. On the same structures the error was 0.26 eV (30%) in HSE06-D3(BJ), 0.28 eV (33%) in rev-vdW-DF2, 0.48 eV (56%) in RPBE. Of 5 differences over 0.3 eV between those cases, r²SCAN+rVV10 had the right sign in 3, and was off by 0.45 eV (55%) on average. One reference was measured in supercritical CO₂, and one is our slope through two measured rates. No barrier of a metal precursor, or on a nitride, was checked. As a rough test of energies, one molecule's ligand exchanges in r²SCAN+rVV10 released this share of a whole cycle's measured heat, which includes the film's condensation: 72% for Al₂O₃. These checks, and any counts of repeated searches, are from calculations in our DFT code, another code. On our DFT code's structures for 81 cases, VASP's barriers and energies differed from that code's by a mean 0.016 eV in r²SCAN+rVV10 (1.4% of their mean size), by 0.009 eV or less in HSE06-D3(BJ) and RPBE (under 1%), and by 0.031 eV in rev-vdW-DF2 (3%). In the 38 quickest of 64 cases that were repeated whole, r²SCAN+rVV10's values differed by a median 0.013 eV (1%). But three of those searches ended with another path or site, and had values up to fourfold, or 1.5 eV, apart.", "In 97 random steps of this kind, searched with one potential, a second search with twice the tries found a path more than 0.1 eV lower, or one with no barrier, in 16, where barriers averaged 0.9 eV. Three slower ones hadn't ended, and neither search can find a mechanism that wasn't among its routes.", "In our DFT code, a finer k-mesh moved barriers and reaction energies by under 0.01 eV on average (under 1%), and by 0.17 eV at most.", "Energies are electronic ones, extrapolated to no smearing, with no zero-point, thermal or entropy terms and no spin–orbit coupling. They hold for this slab and coverage, and the slab's size wasn't varied for this case."], "reacting_bonds": {"site_and_mechanism": "at an OH bonded to one Si, with that group's own hydrogen", "bonds_to_form": ["H104–C166", "In161–O100"], "bonds_to_break": ["O100–H104", "In161–C166"]}, "outcome": "One saddle was found on the path.", "values": [{"quantity": "barrier", "definition": "The energy of the saddle less that of the path's start.", "eV": {"r²SCAN+rVV10": 0.71, "CCSD(T) on a cluster": 0.92, "HSE06-D3(BJ)": 0.76, "rev-vdW-DF2": 0.65, "RPBE": 0.64, "ωB97M-V on a cluster": 0.89}, "agreement": "The slab's 3 methods with dispersion span 0.11 eV, or 15% of r²SCAN+rVV10's value.", "zero_point_term_to_add_eV": {"r²SCAN+rVV10": -0.11}}, {"quantity": "saddle's energy from the gas", "definition": "The energy of the saddle less that of the reactants apart. It's negative where the saddle lies below the gas's level.", "eV": {"r²SCAN+rVV10": -0.01, "CCSD(T) on a cluster": 0.19, "HSE06-D3(BJ)": 0.07, "rev-vdW-DF2": 0.12, "RPBE": 1.98, "ωB97M-V on a cluster": 0.16}, "agreement": "The slab's 3 methods with dispersion lie on both sides of zero, and span 0.13 eV.", "zero_point_term_to_add_eV": {"r²SCAN+rVV10": -0.03}}, {"quantity": "reverse barrier", "definition": "The energy of the saddle less that of the path's end.", "eV": {"r²SCAN+rVV10": 1.43, "CCSD(T) on a cluster": 1.6, "HSE06-D3(BJ)": 1.43, "rev-vdW-DF2": 1.38, "RPBE": 1.4, "ωB97M-V on a cluster": 1.55}, "agreement": "The slab's 3 methods with dispersion span 0.05 eV, or 3% of r²SCAN+rVV10's value.", "zero_point_term_to_add_eV": {"r²SCAN+rVV10": -0.14}}, {"quantity": "largest rise", "definition": "Each method's own largest rise from one state to a later one, between the reactants and the products, among the states that it calculated. In r²SCAN+rVV10 it's from the path's start to the saddle.", "eV": {"r²SCAN+rVV10": 0.71, "CCSD(T) on a cluster": 0.92, "HSE06-D3(BJ)": 0.76, "rev-vdW-DF2": 0.65, "RPBE": 1.98, "ωB97M-V on a cluster": 0.89}, "agreement": "The slab's 3 methods with dispersion span 0.11 eV, or 15% of r²SCAN+rVV10's value.", "zero_point_term_to_add_eV": {"r²SCAN+rVV10": -0.11}}, {"quantity": "adsorption energy", "definition": "The energy of the path's start less that of the reactants apart. It's negative where the gas binds, before it reacts. Only places near the reacting sites were searched.", "eV": {"r²SCAN+rVV10": -0.72, "CCSD(T) on a cluster": -0.73, "HSE06-D3(BJ)": -0.69, "rev-vdW-DF2": -0.53, "RPBE": 1.34, "ωB97M-V on a cluster": -0.74}, "agreement": "The slab's 3 methods with dispersion agree on the sign, and span 0.19 eV, or 26% of r²SCAN+rVV10's value. RPBE, without dispersion, has the opposite sign to r²SCAN+rVV10.", "zero_point_term_to_add_eV": {"r²SCAN+rVV10": 0.09}}, {"quantity": "reaction energy", "definition": "The energy of the products apart less that of the reactants apart. It's negative where the step releases energy. The surface after was relaxed from this path's end, and may not be in its lowest form.", "eV": {"r²SCAN+rVV10": -1.2, "CCSD(T) on a cluster": -1.18, "HSE06-D3(BJ)": -1.13, "rev-vdW-DF2": -1.06, "RPBE": 0.43, "ωB97M-V on a cluster": -1.16}, "agreement": "The slab's 3 methods with dispersion agree on the sign, and span 0.14 eV, or 12% of r²SCAN+rVV10's value. RPBE, without dispersion, has the opposite sign to r²SCAN+rVV10.", "zero_point_term_to_add_eV": {"r²SCAN+rVV10": 0.08}}, {"quantity": "reaction energy to the lowest product found", "definition": "The same equation's energy, to the lowest product of a separate search over sites and conformers, which a learned potential proposed and DFT relaxed. No path to that product was calculated. This case's series take this value. Its route or site, before it relaxed: at an OH bonded to one Si, with that group's own hydrogen. In it O100 is bonded to Si76 and In161; In161 is bonded to O100, C166 and C170.", "eV": {"r²SCAN+rVV10": -1.57, "HSE06-D3(BJ)": -1.53, "rev-vdW-DF2": -1.45, "RPBE": -0.41}, "agreement": "The slab's 3 methods with dispersion agree on the sign, and span 0.12 eV, or 8% of r²SCAN+rVV10's value. RPBE, without dispersion, has the same sign as r²SCAN+rVV10."}, {"quantity": "reaction energy before anything leaves", "definition": "The energy of the path's end less that of the reactants apart.", "eV": {"r²SCAN+rVV10": -1.44, "CCSD(T) on a cluster": -1.42, "HSE06-D3(BJ)": -1.36, "rev-vdW-DF2": -1.27, "RPBE": 0.58, "ωB97M-V on a cluster": -1.39}, "agreement": "The slab's 3 methods with dispersion agree on the sign, and span 0.17 eV, or 12% of r²SCAN+rVV10's value. RPBE, without dispersion, has the opposite sign to r²SCAN+rVV10.", "zero_point_term_to_add_eV": {"r²SCAN+rVV10": 0.11}}, {"quantity": "desorption energy of what leaves", "definition": "The energy of the products apart less that of the path's end. It includes the surface's relaxation afterwards, and no barrier to it was searched for.", "eV": {"r²SCAN+rVV10": 0.24, "CCSD(T) on a cluster": 0.23, "HSE06-D3(BJ)": 0.23, "rev-vdW-DF2": 0.21, "RPBE": -0.15, "ωB97M-V on a cluster": 0.23}, "agreement": "The slab's 3 methods with dispersion agree on the sign, and span 0.03 eV, or 12% of r²SCAN+rVV10's value. RPBE, without dispersion, has the opposite sign to r²SCAN+rVV10.", "zero_point_term_to_add_eV": {"r²SCAN+rVV10": -0.04}}], "rate_constants": {"about": "log₁₀ of rates in s⁻¹ over one saddle at one site, by harmonic transition-state theory. Each takes its method's energies, and r²SCAN+rVV10's quantum vibrations of the atoms that the zero-point terms cover, with those under 50 cm⁻¹ raised to that. The spread is that of the methods with dispersion. It isn't the whole error, since tunnelling, other paths, anharmonic motion and the other atoms' entropy are left out. None is given where a barrier is too low for the theory, or from a molecule that the method binds by under 3kT. They haven't been checked against measurements, and aren't rates of growth or etching.", "tables": [{"of": "From the gas over the saddle. It's for a free site and an ideal gas at 1 Torr, and holds while adsorbed molecules mostly desorb again. None is given where they would mostly fill the site.", "rates": [{"celsius": 100, "log10_per_second": {"r²SCAN+rVV10": -0.5, "CCSD(T) on a cluster": -3.1, "HSE06-D3(BJ)": -1.6, "rev-vdW-DF2": -2.2, "RPBE": -27.3, "ωB97M-V on a cluster": -2.7}, "spread_in_decades": 2.6}, {"celsius": 200, "log10_per_second": {"r²SCAN+rVV10": -0.6, "CCSD(T) on a cluster": -2.6, "HSE06-D3(BJ)": -1.4, "rev-vdW-DF2": -1.9, "RPBE": -21.7, "ωB97M-V on a cluster": -2.3}, "spread_in_decades": 2.0}, {"celsius": 300, "log10_per_second": {"r²SCAN+rVV10": -0.6, "CCSD(T) on a cluster": -2.3, "HSE06-D3(BJ)": -1.3, "rev-vdW-DF2": -1.7, "RPBE": -18.1, "ωB97M-V on a cluster": -2.0}, "spread_in_decades": 1.7}, {"celsius": 400, "log10_per_second": {"r²SCAN+rVV10": -0.6, "CCSD(T) on a cluster": -2.0, "HSE06-D3(BJ)": -1.2, "rev-vdW-DF2": -1.5, "RPBE": -15.5, "ωB97M-V on a cluster": -1.8}, "spread_in_decades": 1.4}]}, {"of": "From the path's start over the saddle. The molecule can desorb instead, so this doesn't rank gases by how readily they react.", "rates": [{"celsius": 100, "log10_per_second": {"r²SCAN+rVV10": 4.2, "CCSD(T) on a cluster": 1.5, "HSE06-D3(BJ)": 3.6, "rev-vdW-DF2": 5.1, "RPBE": null, "ωB97M-V on a cluster": 1.8}, "spread_in_decades": 3.6}, {"celsius": 200, "log10_per_second": {"r²SCAN+rVV10": 6.0, "CCSD(T) on a cluster": 3.8, "HSE06-D3(BJ)": 5.4, "rev-vdW-DF2": 6.7, "RPBE": null, "ωB97M-V on a cluster": 4.0}, "spread_in_decades": 2.9}, {"celsius": 300, "log10_per_second": {"r²SCAN+rVV10": 7.1, "CCSD(T) on a cluster": 5.3, "HSE06-D3(BJ)": 6.6, "rev-vdW-DF2": 7.7, "RPBE": null, "ωB97M-V on a cluster": 5.5}, "spread_in_decades": 2.4}, {"celsius": 400, "log10_per_second": {"r²SCAN+rVV10": 7.9, "CCSD(T) on a cluster": 6.3, "HSE06-D3(BJ)": 7.5, "rev-vdW-DF2": 8.4, "RPBE": null, "ωB97M-V on a cluster": 6.5}, "spread_in_decades": 2.1}]}, {"of": "Backwards from the path's end over the saddle. The molecule can desorb instead, so this doesn't rank gases by how readily they react.", "rates": [{"celsius": 100, "log10_per_second": {"r²SCAN+rVV10": -5.5, "CCSD(T) on a cluster": -7.8, "HSE06-D3(BJ)": -5.5, "rev-vdW-DF2": -4.8, "RPBE": null, "ωB97M-V on a cluster": -7.0}, "spread_in_decades": 3.0}, {"celsius": 200, "log10_per_second": {"r²SCAN+rVV10": -1.8, "CCSD(T) on a cluster": -3.6, "HSE06-D3(BJ)": -1.8, "rev-vdW-DF2": -1.3, "RPBE": null, "ωB97M-V on a cluster": -3.0}, "spread_in_decades": 2.3}, {"celsius": 300, "log10_per_second": {"r²SCAN+rVV10": 0.6, "CCSD(T) on a cluster": -0.9, "HSE06-D3(BJ)": 0.6, "rev-vdW-DF2": 1.0, "RPBE": null, "ωB97M-V on a cluster": -0.4}, "spread_in_decades": 1.9}, {"celsius": 400, "log10_per_second": {"r²SCAN+rVV10": 2.3, "CCSD(T) on a cluster": 1.0, "HSE06-D3(BJ)": 2.3, "rev-vdW-DF2": null, "RPBE": null, "ωB97M-V on a cluster": 1.4}}]}]}, "notes": ["HSE06-D3(BJ)'s exact exchange is on VASP's coarser grid (PRECFOCK = Fast). "], "states": {"about": "All of these are r²SCAN+rVV10's, unless a key names another method. An atom's number is its place in the cell, and a bonded neighbour is any atom within about 1.3 times the sum of the covalent radii, which at a saddle can be a mere contact. Energies count from the surface before the step, with any arriving gas far away. An imaginary wavenumber is from DFT's curvature along a direction that the optimiser's model gave, so its size is roughly a lower limit. Stiff vibrations are the harmonic ones above 1300 cm⁻¹, of the atoms around the reacting bonds alone. A slab's gap and edges are those of the whole thin slab at its k-points, surface states and underside included, so they aren't the material's own. Where a molecule has no bound empty level, its LUMO is a state of its box. The dipole is the whole cell's, and is positive where its positive end is on top. Bader's charges are from VASP's smooth valence density, in basins that critic2 found, and in tests lay up to 0.23 e from those of our DFT code (about 6% of Si's, and 10% of H's). ", "in_order": [{"state": "the surface before the step", "is": "a minimum", "lengths_Å": {"O100–H104": 0.96}, "stiff_vibrations_per_cm": [3804], "bonded_neighbours_Å": {"O100": "H104 0.96, Si76 1.62", "H104": "O100 0.96"}, "bader_charges_e": {"O100": -1.49, "H104": 0.69}, "gap_eV": {"r²SCAN+rVV10": 5.92, "HSE06-D3(BJ)": 6.71}, "band_edges_from_the_vacuum_eV": {"r²SCAN+rVV10": {"highest_filled": -6.86, "lowest_empty": -0.94}, "HSE06-D3(BJ)": {"highest_filled": -7.53, "lowest_empty": -0.82}}, "dipole_e_Å": 0.43}, {"state": "the arriving gas", "is": "a molecule of InC₃H₉", "lengths_Å": {"In161–C166": 2.17}, "bonded_neighbours_Å": {"In161": "C162 2.17, C166 2.17, C170 2.17", "C166": "H167 1.09, H168 1.09, H169 1.09, In161 2.17"}, "bader_charges_e": {"In161": 1.19, "C166": -0.28}, "homo_lumo_gap_eV": {"r²SCAN+rVV10": 4.72, "HSE06-D3(BJ)": 5.37}}, {"state": "the path's start", "is": "a minimum", "energy_eV": -0.72, "lengths_Å": {"H104–C166": 3.25, "In161–O100": 2.43, "O100–H104": 0.97, "In161–C166": 2.18}, "bonded_neighbours_Å": {"O100": "H104 0.97, Si76 1.65, In161 2.43", "H104": "O100 0.97", "In161": "C162 2.17, C166 2.18, C170 2.19, O100 2.43", "C166": "H169 1.09, H167 1.09, H168 1.09, In161 2.18"}, "bader_charges_e": {"O100": -1.49, "H104": 0.7, "In161": 1.25, "C166": -0.3, "sum over the atoms from the gas": 0.01}, "gap_eV": {"r²SCAN+rVV10": 4.47, "HSE06-D3(BJ)": 5.19}, "dipole_e_Å": 0.23}, {"state": "the saddle", "is": "a saddle", "energy_eV": -0.01, "lengths_Å": {"H104–C166": 1.46, "In161–O100": 2.31, "O100–H104": 1.19, "In161–C166": 2.37}, "angles_deg": {"O100–H104–C166": 166, "In161–C166–H104": 61, "H104–O100–In161": 64, "C166–In161–O100": 69}, "imaginary_wavenumber_per_cm": 1181, "bonded_neighbours_Å": {"O100": "H104 1.19, Si76 1.61, In161 2.31", "H104": "O100 1.19, In161 2.09", "In161": "H104 2.09, C162 2.14, C170 2.16, C166 2.37, O100 2.31", "C166": "H167 1.09, H169 1.10, H168 1.10, In161 2.37"}, "bader_charges_e": {"O100": -1.48, "H104": 0.5, "In161": 1.32, "C166": -0.55}, "gap_eV": {"r²SCAN+rVV10": 5.15, "HSE06-D3(BJ)": 5.75}, "dipole_e_Å": 0.5}, {"state": "the path's end", "is": "a minimum", "energy_eV": -1.44, "lengths_Å": {"H104–C166": 1.09, "In161–O100": 2.09, "O100–H104": 2.6, "In161–C166": 3.36}, "bonded_neighbours_Å": {"O100": "Si76 1.59, In161 2.09", "H104": "C166 1.09", "In161": "O100 2.09, C162 2.12, C170 2.13", "C166": "H167 1.09, H168 1.09, H104 1.09, H169 1.10"}, "bader_charges_e": {"O100": -1.49, "H104": 0.04, "In161": 1.36, "C166": 0.06}, "gap_eV": {"r²SCAN+rVV10": 5.3, "HSE06-D3(BJ)": 5.96}, "dipole_e_Å": 0.57}, {"state": "the surface after the step", "is": "a minimum", "lengths_Å": {"In161–O100": 2.09}, "bonded_neighbours_Å": {"O100": "Si76 1.58, In161 2.09", "In161": "O100 2.09, C162 2.13, C170 2.13"}, "bader_charges_e": {"O100": -1.49, "In161": 1.36}, "gap_eV": {"r²SCAN+rVV10": 5.19, "HSE06-D3(BJ)": 5.88}, "band_edges_from_the_vacuum_eV": {"r²SCAN+rVV10": {"highest_filled": -6.21, "lowest_empty": -1.01}, "HSE06-D3(BJ)": {"highest_filled": -6.78, "lowest_empty": -0.9}}, "dipole_e_Å": 0.54}, {"state": "the leaving gas", "is": "a molecule of CH₄", "lengths_Å": {"H104–C166": 1.09}, "bonded_neighbours_Å": {"H104": "C166 1.09", "C166": "H167 1.09, H168 1.09, H104 1.09, H169 1.09"}, "bader_charges_e": {"H104": 0.01, "C166": 0.01}, "homo_lumo_gap_eV": {"r²SCAN+rVV10": 9.68, "HSE06-D3(BJ)": 10.15}}]}, "structures": {"about": "Positions in Å of the reacting groups and the atoms that hold them, with the vacuum along +z. The slab is periodic in its plane, so two bonded atoms may be printed a cell apart. The minima and saddles are r²SCAN+rVV10's.", "the path's start": "Si76 12.60 0.83 12.25; O100 12.49 1.53 13.75; H104 12.22 2.46 13.77; In161 12.15 0.36 15.85; C162 10.96 -1.20 14.93; H163 10.07 -1.48 15.48; H164 11.62 -2.07 14.85; H165 10.65 -0.91 13.92; C166 11.32 2.10 16.87; H167 10.29 1.94 17.18; H168 11.33 2.95 16.18; H169 11.92 2.37 17.74; C170 14.24 -0.28 15.94; H171 14.27 -1.34 15.65; H172 14.80 0.32 15.21; H173 14.73 -0.17 16.91", "the saddle": "Si76 12.64 0.84 12.37; O100 12.71 1.43 13.87; H104 11.94 2.00 14.57; In161 12.12 0.32 15.80; C162 10.86 -1.20 15.01; H163 10.19 -1.61 15.76; H164 11.53 -1.99 14.67; H165 10.27 -0.84 14.17; C166 11.08 2.45 15.67; H167 10.02 2.26 15.49; H168 11.32 3.42 15.21; H169 11.24 2.63 16.74; C170 13.77 0.09 17.17; H171 13.65 -0.86 17.70; H172 14.70 0.05 16.60; H173 13.84 0.90 17.90", "the path's end": "Si76 12.64 0.87 12.34; O100 12.63 1.42 13.83; H104 11.09 2.44 15.66; In161 12.61 -0.17 15.19; C162 10.63 -0.93 15.00; H163 10.37 -1.64 15.78; H164 10.53 -1.40 14.03; H165 9.95 -0.08 15.03; C166 10.81 2.24 16.69; H167 9.95 1.57 16.73; H168 10.56 3.18 17.18; H169 11.64 1.78 17.23; C170 14.44 -0.39 16.25; H171 14.82 -1.40 16.12; H172 15.17 0.32 15.86; H173 14.30 -0.20 17.32"}, "run_times": ["search for the step's paths with the learned potential PET-MAD and D3(BJ) (173 atoms): 5,070 s on 16 vCPUs (AMD EPYC).", "first guesses at the step's saddles with the learned potential PET-MAD and D3(BJ) (173 atoms): 858 s on 16 vCPUs (AMD EPYC).", "searches for saddles and their ends with a learned potential, and not DFT, 3 runs (173 atoms): 13 to 146 s each on one shared H100.", "relaxations with a learned potential, and not DFT, 2 runs (168 to 173 atoms): 30 to 48 s each on one shared H100.", "checks of the proposed structures with the learned potential PET-MAD and D3(BJ), 2 runs (173 atoms): 69 to 432 s each on 8 vCPUs (AMD EPYC).", "search for the lowest product with the learned potential PET-MAD and D3(BJ) (173 atoms): 904 s on 16 vCPUs (AMD EPYC).", "single points of a molecule or a capped cluster in HSE06-D3(BJ), ωB97M-V, r²SCAN+rVV10, in a triple-zeta basis, in PySCF, 7 runs (5 to 19 atoms): 10 to 135 s each on 8 vCPUs (AMD EPYC).", "CCSD(T) of a molecule or a capped cluster in a triple-zeta basis, with MP2 in a quadruple-zeta one, in PySCF, 4 runs (5 to 14 atoms): 9 to 188 s each on 8 vCPUs (AMD EPYC).", "CCSD(T) of a molecule or a capped cluster in a triple-zeta basis, with MP2 in a quadruple-zeta one, in PySCF, 3 runs (19 atoms): 248 to 281 s each on 16 vCPUs (AMD EPYC)."]}